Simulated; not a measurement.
{"formula": "PdGa3Sn", "space_group": "P2_1/m", "property": "Bader charges", "method": {"name": "r²SCAN, with Bader's analysis of the density", "program": "our DFT code", "known_error": "In our tests on over 100 crystals, our DFT code's and VASP's mean charges of an element differed by 0.01 e in the median, and by about 0.3 e at most, in perchlorates, where our DFT code's match a calculation with all the electrons."}, "notes": ["Sites are numbered by element in the order of the structure's list, and are given only where an element's atoms differ by 0.05 e or more.", "A Bader charge is not an oxidation state: in a salt it's usually smaller, and in an alloy it also counts how the atoms share the space.", "Our own script averages the atoms' charges, and gives any maximum of the density on a bond between two like atoms of a non-metal or metalloid to those atoms.", "Electrons between the atoms, as in an electride, count as an atom's unless the density has a maximum there.", "The values leave out spin–orbit coupling.", "The remaining notes are on the crystal's structure and ground state.", "r²SCAN puts grey tin, the reference for Sn, about 0.1 eV per atom too far below white tin, the metal (against the real difference in Mehl et al., arXiv:2010.07168). So a metal's formation energy can be about 0.1 eV too high for each Sn atom, as our fit to measured intermetallics also finds, with a wide scatter. That changes its energy above the hull only where elemental Sn is a competing phase."], "structure": {"cell": {"a": 6.345, "b": 3.944, "c": 8.004, "beta": 111.85}, "sites": [["Pd", "2e", 0.0043, 0.25, 0.2513], ["Ga", "2e", 0.1442, 0.25, 0.9822], ["Ga", "2e", 0.1581, 0.25, 0.6043], ["Ga", "2e", 0.5788, 0.25, 0.1513], ["Sn", "2e", 0.6447, 0.25, 0.6504]], "relaxed_in": "r²SCAN", "starting_structure": "a calculated one from the Alexandria database"}, "values": {"mean_charges_e": {"Pd": -0.85, "Ga": 0.22, "Sn": 0.2}, "charges_of_unlike_sites_e": {"Ga1": 0.29, "Ga2": 0.26, "Ga3": 0.1}, "mean_basin_volumes_Å3": {"Pd": 19.1, "Ga": 16.7, "Sn": 23.8}}, "ground_state": {"method": "r²SCAN", "program": "our DFT code", "energy_above_hull_meV_per_atom": 99, "magnetic_order": "none"}, "run_times": {"this_property": ["Our DFT code, r²SCAN single point with Bader charges (10 atoms, 480 k-points): 22 s on 16 vCPUs (AMD EPYC)."]}}